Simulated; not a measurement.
{"formula": "TiCo6Al", "space_group": "P4/mmm", "property": "magnetic ground state among collinear orders", "method": {"name": "r²SCAN", "program": "dft", "known_error": "On metals of V to Ni other than oxides and halides in our tests, it told rightly whether a magnet has a net moment or is an antiferromagnet in 82 of 96, made strong magnets' net moments 14% too large on average, and gave moments to 13 of 22 that have no magnetic order. Its competing phases and elements may have used any of our builds. Put on one zero, their energies agreed within 0.13 meV per atom in nine of ten, but about one magnetic run in fifty ended in another state."}, "notes": ["The moments are spins alone, and a site's is that within a sphere whose radius is about 0.4 of its atom's shortest bond.", "A label such as Co1 counts that element's sites, in the structure's order.", "Moments that are too large can reverse the polarisation's sign, as they do in iron.", "r²SCAN puts the magnetic metals Cr, Fe and Co too low in energy beside many of their compounds, so one that has been made can seem unstable, most of all where that element is among its competing phases.", "In our tests r²SCAN made most magnetic metals' net moments too large, a few by over half. A weak moment can be several times too large, and even a large one may not be real."], "caution": "Some of these results are doubtful; see the notes after them.", "values": {"magnetic_order": "ferrimagnetic", "kind_of_order_is_decided_in_this_method": true, "net_moment_μB_per_formula_unit": 7.25, "magnetisation_T": 0.92, "site_moments_μB": {"Ti": -0.7, "Co1": 1.41, "Co2": 1.54, "Co3": 1.45, "Al": -0.08}, "spin_polarisation_at_fermi_level_percent": -59, "list_of_orders": [{"order": "the ground state's order (spins opposed in none of the Co2–Co3 pairs at 2.51 Å, all of the Co3–Ti pairs at 2.54 Å and none of the Co3–Co3 pairs at 2.55 Å)", "energy_meV_per_magnetic_atom": 0}, {"order": "spins opposed in none of the Co2–Co3 pairs at 2.51 Å, half of the Co3–Ti pairs at 2.54 Å and none of the Co3–Co3 pairs at 2.55 Å (0.2 μB on Ti)", "energy_meV_per_magnetic_atom": 69}, {"order": "spins opposed in all of the Co2–Co3 pairs at 2.51 Å, all of the Co3–Ti pairs at 2.54 Å and none of the Co3–Co3 pairs at 2.55 Å", "energy_meV_per_magnetic_atom": 80}]}, "structure": {"cell": {"a": 3.603, "c": 7.093}, "sites": [["Ti", "1a", 0, 0, 0], ["Co", "1c", 0.5, 0.5, 0], ["Co", "1d", 0.5, 0.5, 0.5], ["Co", "4i", 0, 0.5, 0.2537], ["Al", "1b", 0, 0, 0.5]], "relaxed_in": "r²SCAN", "starting_structure": "a guess, made by putting other elements into another crystal's structure, and relaxing or resizing it with learned potentials"}, "ground_state": {"method": "r²SCAN", "program": "dft", "energy_above_hull_meV_per_atom": 142}, "notes_on_the_results": {"notes": ["By their coarse meshes of k-points, the list's energies can be several meV off.", "The polarisation is averaged over about 0.1 eV, and is negative since it favours the minority spin.", "This is the lowest state found from 37 collinear starts. The list's distances and energies, per Co, are from rougher runs with fewer k-points, on the structure relaxed from parallel spins. Some spins of a parallel start turned over by themselves, so there is no relaxed parallel state to compare with. The list leaves out further states, from +84 up."]}}